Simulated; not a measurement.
{"material": "amorphous Hf₀.₇Al₀.₃O₁.₁₃N₀.₄₈ on monolayer MoTe₂", "family": "amorphous insulators on monolayer channels", "design": {"channel": "MoTe2", "host": "Hf", "guest": "Al", "share": 0.3, "nitrogen": 0.3}, "what": "one periodic stack of amorphous Hf₀.₇Al₀.₃O₁.₁₃N₀.₄₈ and monolayer MoTe₂, with two interfaces", "formula": "Al17Hf40Mo12H8N29O66Te24", "method": "A stack is periodic, with one perfect trigonal prismatic sheet of 12 formula units between the two faces of a film of the insulator. The film was melted and quenched alone by the learned potential PET-MAD, with every mass set to 25 u, and four hydrogens on each face, which extra anions balance (two H₂O in an oxide). Restraints kept it within 21 Å, the anions apart, and each hydrogen on an anion near its face. That potential, with D3's dispersion, laid the sheet on the film and set the stack's height. Then r²SCAN+rVV10 relaxed its atoms for up to about eight steps at Γ, and r²SCAN at one other k-point lined up the sheet and the film's middle by the potentials at their atoms. The insulator's edges are medians over 6 cells of the glass alone, which PET-MAD quenched and r²SCAN relaxed. They are from PBE0 with 1/ε∞ of exact exchange, in one snapshot of PET-MAD's zero-point and 300 K vibrations. The sheet is cut from the 2H crystal, as r²SCAN+rVV10 relaxes that. Its edges are the free sheet's in HSE06, each moved as spin–orbit coupling moves r²SCAN's. The code is our DFT code, but for the crystal, the spin–orbit shifts and the glass's ε∞, which are VASP's.", "check_against_measurements": {"summary": "This method failed its check, against 20 barriers for holes by photoemission on MoS₂ and WS₂ of one or more layers. A change of insulator was 1.31 eV off (root mean square), where 0.5 was allowed and predicting no change gives 1.28. The values were 1.0 eV off, and the worst, one each of TiO₂ and ZnO, 2.5 eV. Three changes of channel on silica were 0.95 eV off, against 0.57. Six conduction edges by internal photoemission were from 0.4 eV too low to 1.4 eV too high. These figures are from before hydrogen was tethered to the anions in the melt. The channel's gap, which the barrier for electrons subtracts, is unchecked, as are the density, the permittivity and the bonds.", "properties": {}}, "caveats": ["The barriers rest on the dipoles of the film's faces, which the potential and the assumed amount of hydrogen set, and the standard errors leave that out. The potential feels no long-range field, and nothing keeps a film unpolarised. So a stack's barriers are for the film's middle, between faces whose own can differ by 2 eV. An insulator that is grown on a sheet may meet it quite differently, and its screening of the sheet's gap isn't included.", "A stack has a gap if r²SCAN gives it over 0.3 eV at its one k-point. The others are averaged in, and the mean is unsound if they are the majority.", "By our own rule, a cell is partly crystallised if its cations' strongest Bragg peak is over half a perfect crystal's. Glassy ones have 0.15 to 0.4 of it, and some lie between.", "The hybrid's gaps of these glasses can miss those of real films by about 2 eV either way. Silica's is 9.9 eV against a measured 8.9 (Afanas'ev and Stesmans, 2000).", "The quick quench leaves defects in some films, such as molecules of water, or silicon with under four anions."], "this_stack": {"electron_barrier_ev": 1.4, "hole_barrier_ev": 1.802, "r2scan_gap_at_one_k_point_ev": 1.521}, "mean_of_all_stacks": {"electron_barrier_ev": 1.468, "hole_barrier_ev": 1.733, "percent_with_a_gap": 100.0}, "partly_crystallised": false, "strongest_bragg_peak_of_the_cations": 0.155, "closest_pair_across_without_hydrogen": {"atoms": "Te–O", "angstrom": 3.12}, "hydrogens_on_no_anion": 0, "oxygens_with_two_or_more_hydrogens": 0, "quench_ps": 14.7, "structure_from_learned_potential": {"lattice_angstrom": [[12.271, 0.0, 0.0], [-6.135, 10.627, 0.0], [0.0, 0.0, 25.549]], "sites_fractional": [["Mo", 0.1406, 0.6265, 0.074], ["Te", 0.8077, 0.294, 0.0021], ["Te", 0.8081, 0.2931, 0.1433], ["Mo", 0.3078, 0.9596, 0.0723], ["Te", 0.9729, 0.6239, 0.0039], ["Te", 0.9733, 0.6265, 0.144], ["Mo", 0.141, 0.1268, 0.0717], ["Te", 0.8095, 0.7943, 0.0014], ["Te", 0.8076, 0.7943, 0.142], ["Mo", 0.3077, 0.4609, 0.0717], ["Te", 0.975, 0.1276, 0.0013], ["Te", 0.9744, 0.1273, 0.1422], ["Mo", 0.4753, 0.7948, 0.0722], ["Te", 0.1409, 0.4616, 0.0022], ["Te", 0.1403, 0.4582, 0.1423], ["Mo", 0.4749, 0.2942, 0.072], ["Te", 0.1405, 0.9573, 0.0022], ["Te", 0.1406, 0.96, 0.1423], ["Mo", 0.6435, 0.6268, 0.0713], ["Te", 0.3079, 0.2944, 0.0015], ["Te", 0.3075, 0.2948, 0.1417], ["Mo", 0.8084, 0.9612, 0.0716], ["Te", 0.4753, 0.6277, 0.0017], ["Te", 0.478, 0.6274, 0.1404], ["Mo", 0.6424, 0.1272, 0.0721], ["Te", 0.3062, 0.7907, 0.0032], ["Te", 0.3092, 0.7946, 0.143], ["Mo", 0.8065, 0.4589, 0.0736], ["Te", 0.4745, 0.126, 0.0019], ["Te", 0.4766, 0.1276, 0.1417], ["Mo", 0.9742, 0.7925, 0.0729], ["Te", 0.6419, 0.4589, 0.0017], ["Te", 0.6405, 0.4607, 0.1432], ["Mo", 0.974, 0.2935, 0.072], ["Te", 0.6408, 0.9605, 0.0013], ["Te", 0.6424, 0.9609, 0.1423], ["N", 0.1725, 0.3165, 0.5139], ["Hf", 0.2347, 0.5306, 0.509], ["Hf", 0.0191, 0.6634, 0.8016], ["O", 0.7289, 0.5463, 0.5975], ["N", 0.852, 0.0335, 0.5196], ["Hf", 0.7106, 0.8405, 0.3618], ["O", 0.3577, 0.2526, 0.7898], ["O", 0.8561, 0.4994, 0.4901], ["Hf", 0.2154, 0.5495, 0.2996], ["Al", 0.3405, 0.3631, 0.5285], ["O", 0.5698, 0.8919, 0.6101], ["Al", 0.6832, 0.1264, 0.786], ["O", 0.9138, 0.8911, 0.7381], ["O", 0.0562, 0.3735, 0.7569], ["N", 0.595, 0.4849, 0.4985], ["O", 0.3805, 0.9789, 0.6976], ["N", 0.5822, 0.8877, 0.3287], ["Hf", 0.8787, 0.429, 0.3114], ["Hf", 0.1783, 0.9113, 0.5592], ["N", 0.0743, 0.6757, 0.4436], ["O", 0.0188, 0.7271, 0.5483], ["O", 0.5477, 0.7705, 0.5238], ["N", 0.8813, 0.4725, 0.7628], ["O", 0.0621, 0.5008, 0.5366], ["Al", 0.0224, 0.6099, 0.5091], ["O", 0.2361, 0.0967, 0.3499], ["Hf", 0.2408, 0.0744, 0.4316], ["N", 0.3068, 0.1132, 0.254], ["Hf", 0.9879, 0.2007, 0.3236], ["Hf", 0.7528, 0.6674, 0.7536], ["O", 0.6623, 0.7733, 0.7512], ["Hf", 0.4197, 0.8136, 0.5554], ["O", 0.3759, 0.2407, 0.5013], ["O", 0.566, 0.2926, 0.5869], ["O", 0.8063, 0.9186, 0.4298], ["N", 0.8466, 0.2456, 0.3038], ["O", 0.6616, 0.0042, 0.7342], ["Hf", 0.5782, 0.6425, 0.479], ["Hf", 0.4712, 0.724, 0.7611], ["Al", 0.9306, 0.3435, 0.5457], ["Hf", 0.4967, 0.0541, 0.4575], ["Hf", 0.404, 0.1292, 0.7463], ["Hf", 0.5125, 0.3584, 0.4392], ["O", 0.9245, 0.4244, 0.3904], ["O", 0.4288, 0.8069, 0.8132], ["Hf", 0.5316, 0.9644, 0.6746], ["O", 0.1121, 0.8643, 0.7905], ["N", 0.4706, 0.3684, 0.3191], ["N", 0.3483, 0.5356, 0.7734], ["O", 0.8491, 0.2198, 0.8066], ["Al", 0.1489, 0.0326, 0.2913], ["O", 0.8255, 0.6568, 0.69], ["O", 0.6098, 0.0522, 0.8417], ["Al", 0.2246, 0.2015, 0.8333], ["O", 0.8988, 0.3244, 0.6719], ["O", 0.2869, 0.7205, 0.4975], ["O", 0.5447, 0.1282, 0.3119], ["O", 0.5653, 0.7482, 0.4145], ["O", 0.3983, 0.5212, 0.5029], ["Hf", 0.6778, 0.0889, 0.3328], ["N", 0.7007, 0.4309, 0.3958], ["O", 0.3196, 0.6079, 0.2371], ["Al", 0.9394, 0.3876, 0.8002], ["N", 0.0845, 0.0712, 0.4656], ["Al", 0.2354, 0.8158, 0.451], ["O", 0.4381, 0.1601, 0.4084], ["Hf", 0.0071, 0.1965, 0.7915], ["O", 0.7447, 0.4547, 0.2818], ["N", 0.0654, 0.8608, 0.6457], ["O", 0.7106, 0.6935, 0.3304], ["Hf", 0.357, 0.4194, 0.3596], ["Hf", 0.8409, 0.1016, 0.4407], ["Al", 0.7079, 0.3904, 0.7436], ["O", 0.7491, 0.767, 0.5237], ["O", 0.9353, 0.1263, 0.7171], ["O", 0.6257, 0.4782, 0.7573], ["N", 0.0771, 0.7443, 0.8805], ["Al", 0.4115, 0.213, 0.565], ["O", 0.348, 0.9137, 0.8949], ["O", 0.523, 0.5172, 0.4044], ["Al", 0.0185, 0.3771, 0.4273], ["N", 0.4797, 0.5261, 0.6769], ["Hf", 0.7576, 0.3106, 0.4355], ["O", 0.372, 0.0151, 0.8064], ["O", 0.6385, 0.1306, 0.647], ["O", 0.0482, 0.5264, 0.2816], ["Hf", 0.0202, 0.5056, 0.698], ["O", 0.1301, 0.6814, 0.7378], ["Hf", 0.9175, 0.6763, 0.6233], ["Al", 0.4543, 0.9437, 0.8436], ["O", 0.2569, 0.722, 0.3343], ["O", 0.866, 0.6777, 0.8086], ["Hf", 0.422, 0.1835, 0.3258], ["O", 0.1891, 0.8953, 0.3973], ["O", 0.8741, 0.7477, 0.4374], ["N", 0.0797, 0.5157, 0.8349], ["O", 0.2792, 0.8403, 0.5999], ["O", 0.3324, 0.6223, 0.5832], ["O", 0.6973, 0.3813, 0.6747], ["O", 0.6162, 0.2219, 0.7612], ["O", 0.8221, 0.0425, 0.3534], ["O", 0.3699, 0.5928, 0.347], ["Al", 0.0761, 0.9657, 0.7548], ["N", 0.0389, 0.6254, 0.6434], ["Hf", 0.5581, 0.4254, 0.6422], ["Hf", 0.7152, 0.8897, 0.5652], ["N", 0.0156, 0.2313, 0.4048], ["N", 0.8909, 0.2854, 0.4779], ["O", 0.6094, 0.2607, 0.4836], ["Hf", 0.1193, 0.768, 0.3407], ["Hf", 0.0374, 0.1456, 0.5474], ["Hf", 0.2241, 0.9409, 0.8594], ["Al", 0.9866, 0.9532, 0.6259], ["Hf", 0.658, 0.5082, 0.3316], ["Hf", 0.2571, 0.191, 0.6527], ["N", 0.3755, 0.3329, 0.5968], ["N", 0.0772, 0.1305, 0.627], ["Hf", 0.8927, 0.6056, 0.4191], ["Hf", 0.3468, 0.5811, 0.6569], ["N", 0.8161, 0.9039, 0.6345], ["O", 0.0808, 0.0804, 0.7988], ["O", 0.8082, 0.3519, 0.5775], ["N", 0.6773, 0.1198, 0.4147], ["Hf", 0.4358, 0.7739, 0.372], ["Hf", 0.0397, 0.271, 0.6636], ["O", 0.3979, 0.8846, 0.4198], ["Al", 0.1484, 0.2432, 0.4456], ["O", 0.2184, 0.0624, 0.7175], ["Hf", 0.1898, 0.8051, 0.672], ["N", 0.2325, 0.1016, 0.8841], ["O", 0.9814, 0.2609, 0.5872], ["O", 0.4401, 0.2761, 0.6923], ["Hf", 0.6985, 0.4262, 0.5389], ["O", 0.513, 0.9849, 0.5223], ["O", 0.1144, 0.8756, 0.2879], ["Hf", 0.7938, 0.9395, 0.7093], ["N", 0.1598, 0.3087, 0.8339], ["O", 0.1759, 0.4889, 0.436], ["Al", 0.1924, 0.4598, 0.8058], ["Hf", 0.9132, 0.8936, 0.4825], ["O", 0.1744, 0.371, 0.3187], ["O", 0.0203, 0.9504, 0.5562], ["O", 0.9376, 0.6312, 0.3431], ["Al", 0.749, 0.2875, 0.6406], ["N", 0.2793, 0.9658, 0.4908], ["Hf", 0.3967, 0.4104, 0.7414], ["N", 0.0317, 0.0813, 0.2831], ["O", 0.1551, 0.467, 0.6654], ["O", 0.2917, 0.0797, 0.5967], ["O", 0.2251, 0.3056, 0.7018], ["N", 0.3024, 0.2907, 0.4164], ["N", 0.4084, 0.7504, 0.6919], ["H", 0.4093, 0.6505, 0.2412], ["H", 0.3202, 0.0504, 0.2332], ["H", 0.3261, 0.1862, 0.2296], ["H", 0.9685, 0.0296, 0.2545], ["H", 0.1151, 0.7096, 0.9062], ["H", 0.0864, 0.5233, 0.8746], ["H", 0.3005, 0.1475, 0.9116], ["H", 0.9985, 0.7366, 0.8978]]}, "structure_after_r2scan": {"lattice_angstrom": [[12.271, 0.0, 0.0], [-6.135, 10.627, 0.0], [0.0, 0.0, 25.549]], "sites_fractional": [["Mo", 0.1192, 0.5959, 0.0709], ["Te", 0.7863, 0.2649, 0.9978], ["Te", 0.7858, 0.2625, 0.1399], ["Mo", 0.2845, 0.9297, 0.0684], ["Te", 0.9506, 0.5943, 0.0014], ["Te", 0.9503, 0.5965, 0.1404], ["Mo", 0.1197, 0.0973, 0.0682], ["Te", 0.7875, 0.7638, 0.9976], ["Te", 0.7858, 0.7647, 0.1394], ["Mo", 0.2836, 0.4321, 0.0692], ["Te", 0.9523, 0.0978, 0.998], ["Te", 0.9512, 0.0964, 0.1378], ["Mo", 0.4534, 0.767, 0.0688], ["Te", 0.1189, 0.4329, 0.9984], ["Te", 0.1168, 0.4284, 0.1407], ["Mo", 0.4536, 0.2677, 0.069], ["Te", 0.1187, 0.9298, 0.9985], ["Te", 0.1195, 0.9317, 0.1393], ["Mo", 0.6232, 0.5967, 0.0681], ["Te", 0.2861, 0.2678, 0.999], ["Te", 0.2845, 0.2659, 0.1385], ["Mo", 0.7836, 0.9289, 0.0678], ["Te", 0.4534, 0.5984, 0.999], ["Te", 0.4571, 0.5989, 0.1369], ["Mo", 0.6223, 0.0972, 0.0681], ["Te", 0.2833, 0.7609, 0.9993], ["Te", 0.2865, 0.7664, 0.14], ["Mo", 0.782, 0.4272, 0.07], ["Te", 0.4534, 0.099, 0.999], ["Te", 0.455, 0.0979, 0.1372], ["Mo", 0.9525, 0.7652, 0.0695], ["Te", 0.6197, 0.4294, 0.9976], ["Te", 0.6184, 0.4308, 0.1407], ["Mo", 0.9525, 0.2656, 0.0685], ["Te", 0.6183, 0.9302, 0.9969], ["Te", 0.6204, 0.9314, 0.1394], ["N", 0.1788, 0.3244, 0.5148], ["Hf", 0.2411, 0.5377, 0.5095], ["Hf", 0.0209, 0.6674, 0.8014], ["O", 0.7342, 0.5527, 0.5986], ["N", 0.8577, 0.0398, 0.5205], ["Hf", 0.7181, 0.8495, 0.3624], ["O", 0.3633, 0.2585, 0.7907], ["O", 0.8613, 0.5034, 0.4918], ["Hf", 0.2226, 0.5592, 0.3021], ["Al", 0.3455, 0.3714, 0.5307], ["O", 0.5732, 0.8982, 0.6108], ["Al", 0.6866, 0.1316, 0.7869], ["O", 0.9176, 0.8969, 0.7385], ["O", 0.0605, 0.3785, 0.7578], ["N", 0.6054, 0.4945, 0.4986], ["O", 0.3858, 0.9865, 0.6985], ["N", 0.5908, 0.8977, 0.3298], ["Hf", 0.8836, 0.4397, 0.3146], ["Hf", 0.184, 0.9187, 0.56], ["N", 0.0778, 0.6819, 0.4444], ["O", 0.0248, 0.7336, 0.5491], ["O", 0.5528, 0.778, 0.524], ["N", 0.8859, 0.4786, 0.7635], ["O", 0.0684, 0.507, 0.5377], ["Al", 0.029, 0.6162, 0.5101], ["O", 0.24, 0.1011, 0.3499], ["Hf", 0.2432, 0.0761, 0.4308], ["N", 0.3122, 0.1185, 0.2542], ["Hf", 0.996, 0.2096, 0.3247], ["Hf", 0.7563, 0.6742, 0.7536], ["O", 0.666, 0.7802, 0.7506], ["Hf", 0.4244, 0.8204, 0.5555], ["O", 0.3835, 0.2524, 0.5032], ["O", 0.571, 0.3, 0.5884], ["O", 0.8133, 0.9272, 0.4306], ["N", 0.8574, 0.2586, 0.306], ["O", 0.666, 0.0118, 0.735], ["Hf", 0.5856, 0.6494, 0.4793], ["Hf", 0.4752, 0.7294, 0.7616], ["Al", 0.9366, 0.3498, 0.5468], ["Hf", 0.5044, 0.0618, 0.4574], ["Hf", 0.4101, 0.1366, 0.7478], ["Hf", 0.5164, 0.3644, 0.4404], ["O", 0.9316, 0.4345, 0.3928], ["O", 0.433, 0.8127, 0.8132], ["Hf", 0.5361, 0.9717, 0.6751], ["O", 0.1161, 0.8688, 0.79], ["N", 0.4773, 0.3744, 0.3207], ["N", 0.3521, 0.5423, 0.7736], ["O", 0.8524, 0.2251, 0.8071], ["Al", 0.1536, 0.0355, 0.2913], ["O", 0.8312, 0.6619, 0.6912], ["O", 0.6123, 0.0579, 0.8427], ["Al", 0.2289, 0.2058, 0.8337], ["O", 0.9029, 0.3297, 0.6729], ["O", 0.2917, 0.7274, 0.4977], ["O", 0.5527, 0.1383, 0.314], ["O", 0.5733, 0.7566, 0.415], ["O", 0.4057, 0.5277, 0.5035], ["Hf", 0.6861, 0.0984, 0.333], ["N", 0.7078, 0.4364, 0.3962], ["O", 0.3043, 0.6004, 0.2344], ["Al", 0.9438, 0.393, 0.8007], ["N", 0.0902, 0.078, 0.4664], ["Al", 0.2398, 0.8218, 0.4504], ["O", 0.4409, 0.1656, 0.4097], ["Hf", 0.01, 0.2008, 0.7931], ["O", 0.7497, 0.4624, 0.283], ["N", 0.0714, 0.8684, 0.6468], ["O", 0.714, 0.7013, 0.3304], ["Hf", 0.3636, 0.4264, 0.36], ["Hf", 0.8481, 0.1103, 0.4412], ["Al", 0.7125, 0.3966, 0.7447], ["O", 0.7551, 0.7752, 0.5263], ["O", 0.9425, 0.1326, 0.7184], ["O", 0.6292, 0.4835, 0.7577], ["N", 0.0757, 0.7455, 0.8807], ["Al", 0.4169, 0.2228, 0.5667], ["O", 0.348, 0.914, 0.895], ["O", 0.5298, 0.5244, 0.4053], ["Al", 0.0262, 0.3857, 0.4283], ["N", 0.486, 0.534, 0.6787], ["Hf", 0.7649, 0.3196, 0.4377], ["O", 0.3751, 0.0189, 0.8069], ["O", 0.6431, 0.1372, 0.6478], ["O", 0.0581, 0.5525, 0.291], ["Hf", 0.0247, 0.5118, 0.698], ["O", 0.1348, 0.6847, 0.7385], ["Hf", 0.9232, 0.6845, 0.6238], ["Al", 0.4567, 0.9487, 0.8441], ["O", 0.2701, 0.7343, 0.3356], ["O", 0.8688, 0.6832, 0.8084], ["Hf", 0.4268, 0.1902, 0.3264], ["O", 0.1945, 0.8976, 0.3956], ["O", 0.8659, 0.7486, 0.4398], ["N", 0.0836, 0.5212, 0.8353], ["O", 0.2854, 0.8486, 0.6011], ["O", 0.3385, 0.6291, 0.5836], ["O", 0.7046, 0.3881, 0.6759], ["O", 0.6197, 0.2275, 0.7623], ["O", 0.8301, 0.0525, 0.3541], ["O", 0.3781, 0.6013, 0.3469], ["Al", 0.0801, 0.9712, 0.7552], ["N", 0.0451, 0.6348, 0.644], ["Hf", 0.5648, 0.4336, 0.6438], ["Hf", 0.7198, 0.8973, 0.5661], ["N", 0.0235, 0.2398, 0.4059], ["N", 0.8988, 0.2914, 0.4789], ["O", 0.6147, 0.2683, 0.4844], ["Hf", 0.1208, 0.7659, 0.3395], ["Hf", 0.0436, 0.1531, 0.5483], ["Hf", 0.2257, 0.9424, 0.8599], ["Al", 0.9928, 0.9615, 0.627], ["Hf", 0.6644, 0.5169, 0.3329], ["Hf", 0.2627, 0.1979, 0.6545], ["N", 0.3816, 0.3421, 0.5991], ["N", 0.0842, 0.139, 0.6283], ["Hf", 0.8948, 0.6129, 0.4216], ["Hf", 0.3515, 0.5863, 0.6572], ["N", 0.8224, 0.9133, 0.6354], ["O", 0.0845, 0.0856, 0.7993], ["O", 0.8136, 0.3572, 0.5786], ["N", 0.6852, 0.1291, 0.4155], ["Hf", 0.4439, 0.7828, 0.3727], ["Hf", 0.0451, 0.2776, 0.665], ["O", 0.4052, 0.8921, 0.4209], ["Al", 0.1565, 0.2504, 0.4465], ["O", 0.2236, 0.0694, 0.7186], ["Hf", 0.1957, 0.8123, 0.6735], ["N", 0.2387, 0.1053, 0.8836], ["O", 0.9878, 0.2673, 0.5883], ["O", 0.4465, 0.2833, 0.6936], ["Hf", 0.7035, 0.4321, 0.5402], ["O", 0.5181, 0.9926, 0.5226], ["O", 0.1188, 0.8781, 0.2886], ["Hf", 0.7986, 0.9464, 0.7101], ["N", 0.1657, 0.3143, 0.8336], ["O", 0.1836, 0.4979, 0.4365], ["Al", 0.1963, 0.4657, 0.8065], ["Hf", 0.9169, 0.9, 0.4837], ["O", 0.1807, 0.3796, 0.3206], ["O", 0.0262, 0.9581, 0.5574], ["O", 0.9342, 0.6412, 0.3462], ["Al", 0.7542, 0.2939, 0.6414], ["N", 0.2801, 0.9698, 0.491], ["Hf", 0.4025, 0.4177, 0.7433], ["N", 0.0389, 0.0889, 0.284], ["O", 0.1594, 0.4743, 0.6661], ["O", 0.296, 0.0883, 0.5971], ["O", 0.2314, 0.3144, 0.7025], ["N", 0.3095, 0.298, 0.4167], ["N", 0.4124, 0.7556, 0.6921], ["H", 0.3942, 0.6381, 0.2301], ["H", 0.328, 0.0579, 0.2328], ["H", 0.329, 0.1908, 0.2297], ["H", 0.9741, 0.0388, 0.2557], ["H", 0.1118, 0.7101, 0.9071], ["H", 0.0916, 0.5316, 0.8748], ["H", 0.3107, 0.1522, 0.9095], ["H", 0.9961, 0.737, 0.8972]]}, "definitions": "The barrier for holes is the channel's valence edge less the insulator's, and that for electrons is the insulator's conduction edge less the channel's. By our own rule, the glass's valence edge passes over one filled level for every 20 anions, which in oxides usually puts it 0.2 to 0.7 eV under the highest, and with nitrogen can put it further. Its conduction edge passes over up to as many empty levels that are spread over fewer than ten atoms.", "run_times": ["r²SCAN and HSE06 on the channel in our DFT code, 2 runs (3 to 12 atoms): 17 to 235 s each on 16 vCPUs (AMD EPYC, Intel Xeon).", "melt, quench and vibrations of the glass with PET-MAD, 6 runs (107 atoms): 2,194 to 2,642 s each on 4 vCPUs (AMD EPYC).", "r²SCAN relaxation of the glass in our DFT code, 6 runs (107 atoms): 105 to 337 s each on 16 vCPUs (AMD EPYC, Intel Xeon).", "levels of the glass in our DFT code, once with HSE06 and twice with dielectric-dependent PBE0, 6 runs (107 atoms): 525 to 742 s each on 16 vCPUs (AMD EPYC, Intel Xeon).", "melt and quench of the film with PET-MAD, 16 runs (160 atoms): 1,606 to 3,348 s each on 4 vCPUs (AMD EPYC, Intel Xeon).", "relaxation of the sheet on the film with PET-MAD and D3, 16 runs (196 atoms): 418 to 802 s each on 4 vCPUs (AMD EPYC, Intel Xeon).", "r²SCAN+rVV10 relaxation of the stack in our DFT code, 16 runs (196 atoms): 125 to 817 s each on 16 vCPUs (AMD EPYC, Intel Xeon)."]}